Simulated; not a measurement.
{"formula": "AlRu2O6", "space_group": "P321", "property": "orbital make-up of the electronic states", "method": {"name": "r²SCAN, with Löwdin's projections of the states", "program": "our DFT code", "known_error": "In our tests on 61 crystals, our DFT code and VASP agreed within 0.05 eV on a centre and 1 point on a share nine times in ten, but another choice of orbitals often changes a share by 10 to 60% of itself, and typically moves a centre by 0.1 eV, or by 0.3 for an early metal's d and 0.7 for a metal's p."}, "notes": ["Our DFT code projects the states on free atoms' orbitals, made orthogonal by Löwdin's method, and our own script averages over energy, so counts and shares are approximate.", "A shell's centre is the mean energy of the middle 80% of its filled states, over all its element's atoms, and its marks are the means around their 10% and 90% points. Its count includes its share of the bonds, so a formally empty shell has one too.", "What a shell has below the lowest energy that is counted, as in the 2s bands of N, O and F, is left out, so its count can be short.", "Energies are from the Fermi level, and states are counted down to −12 eV. A shell may have gaps between its marks, so its centre is a mean and needn't be a level. Weight in a distant band can pull a mark far out, and the centre too.", "Densities of states are of both spins, and are converged to about 5%, except beside narrow peaks and in dips. Those at the Fermi level are averaged over about 0.1 eV, so beside a steep edge they take in its tail.", "The rest of the states lies in shells that aren't named, such as most elements' outer s, or in no orbital, as between the atoms. Most metals' empty p shells aren't projected on, so their neighbours' counts and shares take in part of that weight.", "The remaining notes are on the crystal's structure and ground state.", "Without a U, r²SCAN can turn an insulating oxide or halide with moments into a metal.", "r²SCAN can give a metal moments that are too large, or that the real one lacks, and can choose the wrong order."], "caution": "The crystal's structure or ground state is in some doubt; see the notes after the results.", "values": {"filled_shells": {"Al 3p": {"electrons_per_atom": 0.6, "centre_eV": -5.78, "lower_mark_eV": -7.8, "upper_mark_eV": -2.6}, "Ru 4d": {"electrons_per_atom": 5.8, "centre_eV": -4.02, "lower_mark_eV": -7.6, "upper_mark_eV": -0.6}, "O 2p": {"electrons_per_atom": 4.9, "centre_eV": -4.46, "lower_mark_eV": -7.4, "upper_mark_eV": -1.8}}, "states_at_the_fermi_level_per_eV_per_atom": 0.17, "mean_states_per_eV_per_atom_in_ranges_from_the_fermi_level": {"−1.5 to 0 eV": 0.39, "−0.3 to 0 eV": 0.34, "0 to 0.3 eV": 0.15, "0 to 1.5 eV": 0.37}, "shares_at_the_fermi_level_percent": {"Ru 4d": 67, "O 2p": 31, "Al 3p": 1, "the rest": 2}, "states_at_the_fermi_level_per_eV_per_atom_of_its_element": {"Al 3p": 0.008, "Ru 4d": 0.51, "O 2p": 0.078}}, "structure": {"cell": {"a": 8.418, "c": 4.316}, "sites": [["Al", "1a", 0, 0, 0], ["Al", "2d", "1/3", "2/3", 0.4921], ["Ru", "3e", 0.3466, 0, 0], ["Ru", "3f", 0.6806, 0, 0.5], ["O", "6g", 0.1031, 0.2174, 0.2305], ["O", "6g", 0.1169, 0.5702, 0.256], ["O", "6g", 0.2176, 0.4492, 0.7278]], "relaxed_in": "r²SCAN", "starting_structure": "a calculated one from the Alexandria database"}, "ground_state": {"method": "r²SCAN", "program": "our DFT code", "energy_above_hull_meV_per_atom": 23, "magnetic_order": "antiferromagnetic", "kind_of_order_is_decided_in_this_method": false}, "notes_on_the_results": {"notes": ["Within 1.5 eV of the Fermi level the density of states, per eV and atom and averaged over about 0.1 eV, is highest (0.71) at +1.10 eV. It stays above half of that from +0.33 to +1.18 eV. Within 1.5 eV of the Fermi level it is lowest (0.000) at the upper end of that range.", "The remaining notes are on the crystal's structure and ground state.", "The magnetic order is undecided, since the lowest states are too close to rank with confidence.", "In its magnetic order, a distortion strains the crystal by up to 0.7% and shifts atoms by up to 0.02 Å, which is averaged out in the structure that is given.", "The ground state leaves out spin–orbit coupling, which is strong on Ru, and can change or remove the moments, and with them the order and any gap."]}, "run_times": {"this_property": ["Our DFT code, r²SCAN single point with density of states (54 atoms, 120 k-points, 600-point k-mesh for the density of states, spin-polarised): 9.9 min on 16 vCPUs (AMD EPYC)."]}}